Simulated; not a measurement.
{"film": "amorphous Ga₂O₃", "defect": "an oxygen vacancy", "method": "Plane-wave PAW DFT in VASP 6.6.1, with the potentials In_d, Ga_d_GW, Zn, O and H, at 450 eV, in a periodic amorphous cell of about 72 metal atoms, made self-consistent at the one k-point (¼, ¼, ¼). Each run begins with a rough one in PBEsol, which in a charged cell gives a BRMIX warning, as it starts from neutral atoms. Every run is a single point at a structure that r²SCAN relaxed in our DFT code, in a cell that a learned potential had quenched. A defect's structure is a minimum from a search about one site. It needn't be the lowest there, nor its charge the stable one. The cell has one defect for about 100 O, and a uniform background cancels any charge. Its O are matched to the perfect film's by the least movement, which also names any vacant site, and a distance from the defect is from the nearest of that site and its H. The O K edge is the absorption of X-rays by one O's 1s electron, in the dipole approximation, as the mean of three polarisations. The cell is made self-consistent, without spin, with a whole 1s electron or half of one taken from that O and from the cell, in the meta-GGA r²SCAN or LAK. With that density held, the empty levels are found at four special k-points. A line's energy is its level, plus the cost in total energy of the whole hole in the same functional, plus one constant for each method, which puts crystalline ZnO's highest peak at 537.6 eV, the median of seven published spectra, which span 1.1 eV. Lines are Gaussians, 1 eV wide at half height, and there are no vibrations or excitations of a second electron. Everything is for 528 to 548 eV. The edge is where the cross-section first reaches 0.25 Mb, the mean energy is weighted by it, and a peak is a maximum that stands out by 3% of the highest. An initial-state shift is the depth of r²SCAN's 1s level with no hole, less the mean in the perfect cell. For that, the levels of the half of the atoms that lie furthest from the defect are aligned with the perfect cell's. The O is the hydroxyl's, or at a vacancy the one within 4 Å whose level the vacancy changes most, up or down. It's compared with the O at the same site of the perfect film. A film's spectrum would be the mean over all its O. In, Ga and Zn count as bonded to O within 2.65, 2.35 and 2.5 Å, and to H within 2.45, 2.2 and 2.25, and H to O within 1.3.", "film's_making": "The film is modelled by 8 cubic, periodic and stoichiometric cells of 180 atoms, with no surface and no hydrogen of their own. A learned potential cooled each from a melt, at 10 K/ps from 1,900 to 700 K, at no pressure. r²SCAN relaxed the cells to zero pressure, though a cube keeps a shear stress of about 1 GPa, and aged them: it put a vacancy (neutral, and +2) or a proton at each O, or a hydride beside each metal atom, relaxed, undid that and relaxed again, and kept any form that was over 0.04 eV lower with no O–O or metal–metal bond. A wider search can still find lower ones. A sputtered or ALD film isn't made so, and its structure may differ.", "known_errors": "At three sites in r²SCAN with a whole hole, a 3×3×3 mesh in place of the four k-points changed the cross-section by 1% on average, and moved the edge and peaks by at most 0.1 eV, though a faint peak can come or go. No larger cell was tried, and no second code has repeated a spectrum.", "lab_check": "Six measured peaks of crystalline β-Ga₂O₃, In₂O₃ and Mg(OH)₂ were compared with our nearest ones. On the scale that we had fixed beforehand, from the highest peaks of ZnO and MgO, r²SCAN's with a whole hole were 1.0 eV off on average, or 30% of the peaks' spacing, which misses our bar of 15%. That matched different peaks of MgO, so after seeing the spectra we set the scale here on ZnO alone. On it the miss is 0.5 eV (15%) with a whole hole in either functional, which is no fresh test. Half a hole does as well on the oxides, but gives no separate first peak in the hydroxide. The heights weren't checked, and we found no measured spectrum of a film like these or of a defect.", "series": "O K edges: oxygen vacancies in amorphous Ga₂O₃", "cell": {"name": "cell 2, site 114", "atoms_with_no_defect": "Ga72 O108", "side_Å": 12.88, "film's_density_g/cm³": 5.26}, "charge": "0", "metals_about_the_vacant_site_in_the_perfect_film": "Ga4", "atoms_within_4_Å_of_the_defect_or_described_below,_by_their_numbers_in_this_cell,_xyz_in_Å": "the vacant site: 0.00 0.00 0.00; Ga 69: -1.40 -0.31 0.04; Ga 34: 1.10 -1.49 -0.69; Ga 15: 0.54 1.50 -1.40; Ga 30: 1.54 0.86 1.38; O 120: 0.83 2.20 0.37; O 112: 0.97 -0.21 -2.18; O 122: 2.35 -0.46 0.29; O 135: 0.77 -0.17 2.70; O 141: -0.34 -2.66 -1.07; O 116: -1.92 -1.95 0.93; O 125: -2.52 0.64 1.28; O 136: -2.81 0.16 -1.26; O 76: -0.91 2.43 -1.81; O 110: 1.19 -2.79 1.10; Ga 31: -0.62 -3.25 0.70; Ga 50: -1.84 1.52 2.80; Ga 56: 0.12 -1.05 -3.62; Ga 63: -2.47 1.71 -2.36; Ga 43: 1.22 -1.99 3.07; O 165: 2.56 -2.36 -1.65; O 108: -1.65 3.08 1.63; O 170: 1.86 2.58 -2.30; Ga 41: -0.17 3.89 0.86", "O": "atom 120", "is": "the most changed O within 4 Å", "neighbours_(and_how_many_O_each_metal_has)": "Ga at 1.83 Å (4 O), Ga at 1.93 Å (4 O), Ga at 2.02 Å (5 O)", "from_the_defect_Å": 2.38, "in_the_perfect_film": "Ga at 1.87 Å (5 O), Ga at 1.96 Å (5 O), Ga at 1.97 Å (5 O)", "moved_from_there_Å": 0.2, "initial-state_shift_in_r²SCAN_eV": 0.36, "of_which_the_change_from_the_perfect_film_eV": 0.52, "absorption_in_the_perfect_film": {"cross-section_in_Mb_at_every_0.5_eV_from_528_eV": {"r²SCAN, whole hole": "0.00 0.00 0.00 0.00 0.00 0.00 0.00 0.03 0.09 0.26 0.55 1.03 1.39 1.22 0.92 0.68 0.55 0.50 0.53 0.65 0.76 0.71 0.63 0.67 0.75 0.79 0.72 0.61 0.56 0.53 0.49 0.45 0.41 0.41 0.46 0.49 0.46 0.37 0.31 0.31 0.33", "r²SCAN, half a hole": "0.00 0.00 0.00 0.00 0.00 0.00 0.01 0.05 0.12 0.22 0.40 0.74 1.05 1.23 1.22 0.97 0.68 0.55 0.64 0.81 0.84 0.73 0.68 0.76 0.90 0.97 0.89 0.78 0.73 0.69 0.66 0.60 0.52 0.54 0.60 0.61 0.53 0.42 0.37 0.39 0.39", "LAK, whole hole": "0.00 0.00 0.00 0.00 0.00 0.00 0.01 0.03 0.10 0.28 0.57 1.05 1.37 1.16 0.85 0.63 0.53 0.50 0.53 0.63 0.72 0.67 0.61 0.65 0.71 0.74 0.69 0.60 0.55 0.51 0.47 0.45 0.42 0.42 0.46 0.48 0.44 0.35 0.30 0.30 0.33"}, "peaks_in_eV_(and_Mb)": {"r²SCAN, whole hole": "534.0 (1.40), 538.1 (0.76), 540.4 (0.79), 545.5 (0.49)", "r²SCAN, half a hole": "534.7 (1.26), 537.8 (0.86), 540.5 (0.97), 545.3 (0.62)", "LAK, whole hole": "534.0 (1.37), 538.1 (0.73), 540.4 (0.74), 545.4 (0.48)"}, "edge_eV": {"r²SCAN, whole hole": 532.48, "r²SCAN, half a hole": 532.61, "LAK, whole hole": 532.43}, "mean_energy_eV": {"r²SCAN, whole hole": 538.98, "r²SCAN, half a hole": 539.41, "LAK, whole hole": 538.97}}, "absorption_with_the_defect": {"cross-section_in_Mb_at_every_0.5_eV_from_528_eV": {"r²SCAN, whole hole": "0.00 0.00 0.00 0.00 0.00 0.00 0.00 0.01 0.07 0.33 0.75 1.07 1.22 1.05 0.86 0.75 0.68 0.66 0.64 0.68 0.74 0.77 0.67 0.62 0.62 0.61 0.58 0.54 0.49 0.47 0.47 0.46 0.44 0.43 0.44 0.42 0.40 0.36 0.29 0.25 0.27", "r²SCAN, half a hole": "0.00 0.00 0.00 0.00 0.00 0.00 0.01 0.03 0.12 0.32 0.61 0.93 1.06 1.04 1.04 0.93 0.84 0.75 0.74 0.85 0.94 0.85 0.76 0.76 0.78 0.78 0.75 0.68 0.61 0.59 0.62 0.60 0.56 0.55 0.54 0.53 0.48 0.38 0.32 0.30 0.33", "LAK, whole hole": "0.00 0.00 0.00 0.00 0.00 0.00 0.00 0.01 0.09 0.36 0.75 1.07 1.19 1.01 0.83 0.72 0.65 0.63 0.62 0.65 0.70 0.72 0.65 0.62 0.61 0.58 0.55 0.51 0.47 0.46 0.45 0.44 0.44 0.45 0.44 0.42 0.39 0.34 0.28 0.25 0.27"}, "peaks_in_eV_(and_Mb)": {"r²SCAN, whole hole": "534.0 (1.22), 538.3 (0.78)", "r²SCAN, half a hole": "534.0 (1.06), 537.9 (0.94), 540.2 (0.79)", "LAK, whole hole": "533.9 (1.20), 538.3 (0.73)"}, "edge_eV": {"r²SCAN, whole hole": 532.39, "r²SCAN, half a hole": 532.34, "LAK, whole hole": 532.34}, "mean_energy_eV": {"r²SCAN, whole hole": 538.77, "r²SCAN, half a hole": 539.1, "LAK, whole hole": 538.75}}, "change_from_the_perfect_film_eV": {"edge": {"r²SCAN, whole hole": -0.09, "r²SCAN, half a hole": -0.27, "LAK, whole hole": -0.09}, "mean energy": {"r²SCAN, whole hole": -0.22, "r²SCAN, half a hole": -0.32, "LAK, whole hole": -0.22}}, "run_times": ["r²SCAN ground state, with core levels and field gradients, in VASP, 2 runs (179 to 180 atoms): 594 to 735 s each on 16 vCPUs (AMD EPYC).", "r²SCAN single point with a core hole, and its absorption at that density, in VASP, 2 runs (179 to 180 atoms): 1,185 to 1,300 s each on 16 vCPUs (AMD EPYC).", "r²SCAN single point with half a core hole, and its absorption at that density, in VASP, 2 runs (179 to 180 atoms): 1,898 to 2,782 s each on 16 vCPUs (AMD EPYC, Intel Xeon).", "LAK single point with a core hole, and its absorption at that density, in VASP, 2 runs (179 to 180 atoms): 1,484 to 1,887 s each on 16 vCPUs (Intel Xeon).", "LAK ground state, with core levels and field gradients, in VASP, 2 runs (179 to 180 atoms): 451 to 1,126 s each on 16 vCPUs (AMD EPYC, Intel Xeon)."]}